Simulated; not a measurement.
{"material": "amorphous Si₈₈Zr₁₂ oxide", "nominal_atomic_percent": {"O": 66.67, "Si": 29.33, "Zr": 4.0}, "how_its_cells_were_made": "The learned potential PET-MAD-S 1.6 cooled 6 melts of about 99 atoms (starting temperature 4000 to 4500 K) at 88 to 99 K/ps, with its pressure corrected to DFT's, to 45% of their starting temperature, and then to 300 K in a few ps. VASP, in r²SCAN+rVV10 without spin, then relaxed each glass's atoms and volume at 0 K. Springs kept the hot anions from pairing. So fast a quench leaves more disorder than a real glass has, and the composition may really crystallise or unmix.", "cell": "Number 6 of 6. One cell's values scatter about the glass's.", "atoms_in_the_cell": {"O": 66, "Si": 29, "Zr": 4}, "structure": {"method": "A learned potential's quench, last relaxed in r²SCAN+rVV10 by our DFT code.", "cubic_cell_side_angstrom": 11.511, "positions_angstrom": {"O": [[1.33, 8.74, 6.71], [10.3, 8.84, 7.47], [7.54, 1.21, 2.6], [0.56, 2.68, 0.62], [4.38, 3.73, 3.6], [4.93, 0.72, 1.87], [10.98, 5.84, 8.33], [3.85, 7.94, 6.32], [7.3, 4.21, 7.02], [8.11, 11.29, 9.65], [8.16, 8.39, 4.87], [8.83, 6.22, 6.08], [2.67, 3.26, 10.65], [0.02, 5.56, 2.64], [11.32, 10.5, 5.47], [9.57, 3.84, 2.79], [0.79, 0.29, 10.26], [2.59, 5.74, 3.24], [5.2, 7.98, 1.32], [6.0, 3.01, 1.51], [9.06, 9.85, 2.9], [6.96, 1.83, 8.39], [6.98, 3.75, 3.88], [3.81, 1.16, 8.5], [10.81, 8.79, 1.33], [5.23, 2.53, 6.62], [10.77, 7.89, 5.14], [1.26, 9.75, 2.79], [9.47, 5.77, 0.96], [2.97, 2.6, 1.7], [2.75, 10.03, 5.02], [5.56, 10.98, 9.12], [4.24, 3.78, 8.66], [4.94, 7.48, 3.99], [2.67, 0.33, 0.59], [1.55, 7.43, 1.54], [6.94, 0.84, 0.14], [6.43, 9.49, 3.18], [6.11, 6.45, 6.14], [9.69, 0.46, 6.71], [11.42, 3.34, 9.15], [1.43, 9.59, 0.11], [7.73, 6.54, 8.27], [3.11, 10.52, 9.92], [3.54, 10.24, 7.43], [3.8, 5.48, 5.44], [2.72, 0.4, 3.21], [9.51, 7.4, 10.37], [9.1, 10.67, 0.45], [1.95, 3.6, 4.6], [7.21, 6.26, 11.17], [0.5, 4.1, 6.73], [1.9, 4.93, 0.91], [7.69, 1.87, 5.86], [8.31, 8.18, 1.03], [9.42, 1.58, 11.04], [7.87, 11.01, 4.81], [2.63, 2.67, 6.89], [5.69, 5.42, 2.1], [0.57, 1.56, 5.85], [3.86, 9.58, 2.73], [1.93, 5.04, 8.87], [7.25, 11.07, 7.22], [9.25, 6.41, 3.49], [4.05, 5.57, 10.57], [10.04, 1.21, 4.3]], "Si": [[3.99, 2.53, 7.68], [3.22, 4.49, 9.71], [3.35, 1.03, 1.86], [4.68, 6.85, 5.46], [9.29, 7.23, 4.86], [3.99, 11.09, 8.71], [6.92, 0.19, 8.66], [9.32, 9.39, 1.39], [11.31, 9.03, 6.21], [8.64, 6.88, 0.11], [0.89, 8.9, 1.46], [2.03, 3.35, 0.63], [7.84, 9.67, 3.93], [1.37, 2.97, 5.97], [8.4, 0.34, 11.14], [5.12, 8.59, 2.81], [0.47, 4.59, 8.29], [1.47, 5.93, 2.1], [2.63, 10.31, 3.46], [2.86, 9.21, 6.39], [3.18, 4.6, 4.23], [5.79, 3.99, 2.82], [10.85, 0.55, 5.53], [6.34, 1.42, 1.53], [1.97, 10.95, 10.96], [7.4, 5.84, 6.86], [9.94, 5.37, 2.45], [6.78, 2.69, 7.0], [8.18, 0.28, 6.15]], "Zr": [[8.53, 2.45, 3.73], [5.41, 6.28, 0.39], [11.27, 1.95, 10.52], [9.61, 7.21, 8.44]]}}, "density": {"method": "The volume that VASP's r²SCAN+rVV10 gave after the learned potential's quench.", "known_error": "It was 4% from the measured density (root mean square) in 45 oxide glasses and dense films.", "g_per_cm3": 2.43}, "thermal_conductivity": {"method": "Calculated by the harmonic theory of Allen and Feldman, in r²SCAN+rVV10 without spin, by our plane-wave PAW DFT code. That relaxed the cell's atoms again at its volume, to 0.003 eV/Å, and found its force constants by perturbation theory, at 500 eV and Γ. They were interpolated to 4×4×4 wavevectors, with the long-ranged forces of the Born charges. A mode's diffusivity sums its couplings to the others by the heat flux, and we gave that sum's delta function a Gaussian's standard deviation of 1.5 meV, which is four spacings of the lower half of the modes. The modes have Bose–Einstein statistics, and the structure is frozen at every temperature. Anharmonicity, the long free paths of sound waves, any electrons' heat and a film's interfaces are left out.", "known_error": "It usually reads low, and it failed its check on films. For about 55 bulk oxide glasses at room temperature, it gave a median 0.8 of the measured value, and 0.65 to 1.1 for eight in ten. About a quarter of those were measured as diffusivities, which we multiplied by our own heat capacities. For 19 oxide and nitride films the median was 0.8 too, but that range was 0.5 to 1.6, and it predicted the changes between one laboratory's films no better than assuming none. In–Zn and In–Ga–Zn oxides read 0.45 to 0.75, and no oxide of Hf or Zr could be checked. Other temperatures are nearly unchecked, and the cold values can be much lower still, as Si₃N₄'s was at 100 K.", "cautions": ["Some of these results are doubtful; see the notes after them."], "at_300_k_w_per_m_k": 0.87, "along_x_y_and_z_at_300_k_w_per_m_k": [0.942, 0.933, 0.733], "by_temperature_w_per_m_k": {"100 K": 0.473, "150 K": 0.633, "200 K": 0.739, "250 K": 0.814, "300 K": 0.87, "400 K": 0.946, "500 K": 0.995, "600 K": 1.03}, "notes_on_the_results": {"cautions": ["In this cell, some interpolated modes away from Γ are imaginary, and are left out."]}}, "dielectric_response": {"method": "Perturbation theory in r²SCAN+rVV10 by our DFT code, on a shifted 2×2×2 mesh, with the ions' part from the harmonic modes at Γ. One soft mode can dominate that part in a cell.", "known_error": "These weren't themselves checked against measurements. In 356 oxide cells both constants were a median 2% above those of a method in VASP, whose static constant erred by about 25% against measured oxides. That one was 1.6 to 1.8 times too high for five of nine films with much La or Zr, and only 0.4 to 0.6 of the four highest measured constants, those of Nb₂O₅, SrTa₂O₆, LaLuO₃ and a bismuth borate.", "electronic_dielectric_constant": 2.29, "static_dielectric_constant": 4.4, "mean_born_charges_e": {"O": -1.71, "Si": 3.34, "Zr": 4.01}}, "run_times": ["r²SCAN+rVV10 relaxation, perturbation theory with a field and Allen–Feldman sums in our DFT code (99 atoms): 430 s on 16 vCPUs (AMD EPYC)."]}